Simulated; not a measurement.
{"formula": "AgAl3As2Se2", "space_group": "P-4m2", "property": "pair of antisites", "of": {"defect": "Ag and Al on each other's sites", "charge": 0}, "method": {"name": "r²SCAN supercell, relaxed in a fixed cell", "program": "dft", "known_error": "It wasn't checked against measurement; in our tests larger cells changed it by up to 0.52 eV, and may change it by more where the two atoms aren't neighbours or leave their sites."}, "notes": ["Two nearby atoms of unlike elements, from among Ag, Al and As, were exchanged in a supercell of 64 atoms that repeats every 11.3 Å, and all atoms were relaxed in the fixed cell.", "Only the neutral defect was calculated, though in a crystal with a gap a charged one may cost less.", "An element's sites are numbered in the order in which the structure lists them.", "The remaining notes are on the crystal's structure and ground state.", "r²SCAN puts Cu's and Ag's filled d levels too high, so such a compound's gap is typically 0.6 to 1.1 eV too narrow, and can close."], "values": {"energy_to_exchange_two_nearby_atoms_eV": 1.35}, "structure": {"cell": {"a": 3.989, "c": 11.963}, "sites": [["Ag", "1a", 0, 0, 0], ["Al", "1d", 0, 0, 0.5], ["Al", "2f", 0.5, 0.5, 0.2622], ["As", "2g", 0, 0.5, 0.3806], ["Se", "2g", 0, 0.5, 0.8536]], "relaxed_in": "r²SCAN", "starting_structure": "a calculated one, made by putting other elements into a structure from the Materials Project or the Crystallography Open Database and relaxing it with the learned potential PET-OMat"}, "ground_state": {"method": "r²SCAN", "program": "dft", "energy_above_hull_meV_per_atom": 18, "magnetic_order": "none"}, "notes_on_the_results": {"notes": ["The cheapest pair is Ag–Al2 (4.22 Å), whose exchange takes 1.35 eV.", "The mean distance to the atoms that were nearest to each site goes from 2.65 to 2.45 Å with Al on Ag's site (4 Se) and from 2.44 to 2.61 Å with Ag on Al2's site (2 As and 2 Se, which end at 2.56 to 2.72 Å).", "The crystal's gap in r²SCAN is 1.66 eV, and the swap leaves 2.0 electrons in it, about 0.4 eV above the valence band.", "A learned potential (PET-OMat) gave DFT its first guesses, and found no other low minimum by pushing the atoms around this pair, leaving aside any in which it goes back. Also relaxed: Ag–Al1 (5.98 Å), 0.45 eV higher. Further pairs were relaxed only with that potential, which puts Al1–As (2.45 Å), Al2–As (2.45 Å) and Ag–As (4.97 Å) higher, though it can misrank them."]}, "run_times": {"this_property": ["The learned potential PET-OMat, relaxations of a supercell with an antisite pair (64 atoms, 5 defect positions): 32 s on 16 vCPUs (AMD EPYC).", "r²SCAN relaxation in a fixed cell, 3 runs (64 atoms, 4 k-points): from 15 s (5 steps) to 37 s (4 steps) on 16 vCPUs, summing to 80 s.", "r²SCAN single point, 5 runs (64 atoms): from 13 s to 54 s (both of those: 4 k-points, spin-polarised) on 16 vCPUs, summing to 3.0 min.", "r²SCAN single point (8 atoms, 216 k-points): 12 s on 4 vCPUs (Intel Xeon).", "r²SCAN single point (8 atoms, 32 k-points): 8 s on 4 vCPUs (Intel Xeon 6975P-C).", "Together these used 78 vCPU-minutes.", "Its runs, timed or not, include those on the perfect crystal."]}}